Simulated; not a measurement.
{"formula": "Sr2GeO4", "space_group": "I4/mmm", "property": "electric field gradients and quadrupole couplings", "method": {"name": "r²SCAN", "program": "dft", "known_error": "In our tests on 74 crystals, 83 quadrupole couplings of various elements lay typically 10% from the measured ones, and within 25% four times in five, though small ones can be far off."}, "notes": ["The gradients are for atoms at rest. Vzz is the tensor's principal value of largest size. A coupling is the size of eQVzz/h, for the isotope's tabulated quadrupole moment Q (Stone, IAEA, INDC(NDS)-0833, 2021). A site's number counts its element's sites in the structure's order.", "The remaining notes are on the crystal's structure and ground state.", "The gap in r²SCAN is typically 20 to 30% too narrow, by our tests."], "structure": {"cell": {"a": 3.835, "c": 12.348}, "sites": [["Sr", "4e", 0, 0, 0.3557], ["Ge", "2a", 0, 0, 0], ["O", "4c", 0, 0.5, 0], ["O", "4e", 0, 0, 0.1536]], "relaxed_in": "r²SCAN", "starting_structure": "a calculated one from the Open Quantum Materials Database"}, "values": {"sites": {"Sr": {"Vzz_1e21_V_per_m2": -2.07, "asymmetry": 0.0, "isotope": "87Sr", "quadrupole_coupling_size_MHz": 15.3, "highest_NQR_line_MHz": 2.55}, "Ge": {"Vzz_1e21_V_per_m2": -7.51, "asymmetry": 0.0, "isotope": "73Ge", "quadrupole_coupling_size_MHz": 35.6, "highest_NQR_line_MHz": 5.93}, "O1": {"Vzz_1e21_V_per_m2": 11.3, "asymmetry": 0.12, "Vzz_axis": "at right angles to c (towards a neighbouring Ge)", "isotope": "17O", "quadrupole_coupling_size_MHz": 6.99, "highest_NQR_line_MHz": 2.09}, "O2": {"Vzz_1e21_V_per_m2": 7.41, "asymmetry": 0.0, "Vzz_axis": "along c (towards a neighbouring Ge)", "isotope": "17O", "quadrupole_coupling_size_MHz": 4.59, "highest_NQR_line_MHz": 1.38}}}, "ground_state": {"method": "r²SCAN", "program": "dft", "energy_above_hull_meV_per_atom": 75, "magnetic_order": "none"}, "notes_on_the_results": {"notes": ["By Löwdin's projections, O1's p orbital along the axis of Vzz holds 1.50 electrons, and the two across it 1.77 each on average; O2's p orbital along the axis of Vzz holds 1.54 electrons, and the two across it 1.73 each on average. These counts move charge from anions to cations, so they compare only between sites with like neighbours, and to about 0.03 electron. In our tests such counts followed large changes of a gradient, but not always those of about 10%.", "The remaining notes are on the crystal's structure and ground state.", "The crystal lies 75 meV per atom above another structure of this formula, one from the Materials Project in space group Pna2_1."]}, "run_times": {"this_property": ["r²SCAN single point with electric field gradients (7 atoms, 400 k-points): 6 s on 4 vCPUs (AMD EPYC).", "r²SCAN single point (7 atoms, 400 k-points): 7 s on 4 vCPUs (AMD EPYC).", "Together these used 52 vCPU-seconds."]}}